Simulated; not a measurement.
{"formula": "Rh2TaAl", "space_group": "I4/mmm", "property": "orbital make-up of the electronic states", "method": {"name": "r²SCAN, with Löwdin's projections of the states", "program": "our DFT code", "known_error": "In our tests on 61 crystals, our DFT code and VASP agreed within 0.05 eV on a centre and 1 point on a share nine times in ten, but another choice of orbitals often changes a share by 10 to 60% of itself, and typically moves a centre by 0.1 eV, or by 0.3 for an early metal's d and 0.7 for a metal's p."}, "notes": ["Our DFT code projects the states on free atoms' orbitals, made orthogonal by Löwdin's method, and our own script averages over energy, so counts and shares are approximate.", "A shell's centre is the mean energy of the middle 80% of its filled states, over all its element's atoms, and its marks are the means around their 10% and 90% points. Its count includes its share of the bonds, so a formally empty shell has one too.", "Energies are from the Fermi level, and states are counted down to −12 eV, or −17 for Ta 5d and Al 3p. A shell may have gaps between its marks, so its centre is a mean and needn't be a level. Weight in a distant band can pull a mark far out, and the centre too.", "Densities of states are of both spins, and are converged to about 5%, except beside narrow peaks and in dips. Those at the Fermi level are averaged over about 0.1 eV, so beside a steep edge they take in its tail.", "The rest of the states lies in shells that aren't named, such as most elements' outer s, or in no orbital, as between the atoms. Most metals' empty p shells aren't projected on, so their neighbours' counts and shares take in part of that weight.", "These states are calculated without spin–orbit coupling, which would split Ta 5d."], "structure": {"cell": {"a": 4.051, "c": 7.179}, "sites": [["Rh", "4d", 0, 0.5, 0.25], ["Ta", "2a", 0, 0, 0], ["Al", "2b", 0, 0, 0.5]], "relaxed_in": "r²SCAN", "starting_structure": "a calculated one from the Alexandria database"}, "values": {"filled_shells": {"Rh 4d": {"electrons_per_atom": 8.3, "centre_eV": -3.67, "lower_mark_eV": -5.6, "upper_mark_eV": -1.8}, "Ta 5d": {"electrons_per_atom": 3.8, "centre_eV": -3.75, "lower_mark_eV": -6.2, "upper_mark_eV": -1.1}, "Al 3p": {"electrons_per_atom": 2.3, "centre_eV": -4.17, "lower_mark_eV": -6.7, "upper_mark_eV": -1.2}}, "states_at_the_fermi_level_per_eV_per_atom": 0.33, "mean_states_per_eV_per_atom_in_ranges_from_the_fermi_level": {"−1.5 to 0 eV": 0.31, "−0.3 to 0 eV": 0.19, "0 to 0.3 eV": 0.64, "0 to 1.5 eV": 0.85}, "shares_at_the_fermi_level_percent": {"Rh 4d": 46, "Ta 5d": 39, "Al 3p": 11, "the rest": 4}, "states_at_the_fermi_level_per_eV_per_atom_of_its_element": {"Rh 4d": 0.31, "Ta 5d": 0.52, "Al 3p": 0.14}}, "ground_state": {"method": "r²SCAN", "program": "our DFT code", "energy_above_hull_meV_per_atom": 40, "magnetic_order": "none"}, "notes_on_the_results": {"notes": ["Within 1.5 eV of the Fermi level the density of states, per eV and atom and averaged over about 0.1 eV, is highest (1.24) at +1.30 eV. Within 1.5 eV of the Fermi level it is lowest (0.18) at −0.20 eV.", "The remaining notes are on the crystal's structure and ground state.", "The crystal lies 40 meV per atom above another structure of this formula, one from Alexandria in space group P4/mmm."]}, "run_times": {"this_property": ["Our DFT code, r²SCAN single point with density of states (4 atoms, 10×10×10 k-mesh, 19×19×19 k-mesh for the density of states): 33 s on 4 vCPUs (Intel Xeon)."]}}